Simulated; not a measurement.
{"formula": "SrCa4Ag2", "space_group": "P2_1/m", "property": "plasma frequency and Fermi velocity", "method": {"name": "r²SCAN", "program": "The DFT code and BoltzTraP2 26.3.1", "known_error": "In our tests on 28 metals, its plasma frequencies missed the measured ones by 13% in the median and were mostly too high, most of all in the magnets Fe and FeSn, at 1.7 and 2.6 times the measured."}, "notes": ["BoltzTraP2 interpolated the bands from 2430 irreducible k-points. The sums over the Fermi surface are at 300 K, without spin–orbit coupling. The plasma frequency is Drude's, unscreened. All electrons are taken to have one mean free path λ, which isn't calculated. Correlations that make electrons heavier are left out."], "values": {"plasma_frequency_eV": 2.88, "rms_fermi_velocity_1e5_m_per_s": 3.61, "resistivity_times_mean_free_path_1e-16_ohm_m2": 23.2, "lowest_plasma_frequency_eV": 2.73, "highest_plasma_frequency_eV": 2.99, "resistivity_times_mean_free_path_along_best_axis_1e-16_ohm_m2": 22.5, "resistivity_times_mean_free_path_along_worst_axis_1e-16_ohm_m2": 24.5}, "structure": {"cell": {"a": 8.428, "b": 6.887, "c": 8.972, "beta": 112.07}, "sites": [["Sr", "2e", -0.0017, 0.25, 0.152], ["Ca", "2e", 0.3917, 0.25, 0.0187], ["Ca", "2e", 0.6564, 0.25, 0.7346], ["Ca", "4f", 0.2401, 0.5006, 0.5812], ["Ag", "2e", 0.0193, 0.25, 0.7297], ["Ag", "2e", 0.4144, 0.25, 0.3744]], "relaxed_in": "r²SCAN", "starting_structure": "a calculated one from the Alexandria database"}, "ground_state": {"method": "r²SCAN", "program": "dft", "energy_above_hull_meV_per_atom": 41, "magnetic_order": "none"}, "notes_on_the_results": {"notes": ["The plasma frequency is 2.99 eV at 6° from a, 2.92 along b and 2.73 at 6° from the normal to the ab plane, with a root mean square of 2.88. On their own k-mesh, these sums have 0.84 states per eV and atom at the Fermi level.", "The resistivity times λ is 22.5 × 10⁻¹⁶ Ω m² at 4° from a, 22.6 along b and 24.5 at 4° from the normal to the ab plane, with a harmonic mean of 23.2."]}, "run_times": {"this_property": ["r²SCAN single point with band energies, 11 runs (14 atoms, 100 k-points): from 18 s (bands at 131 k-points) to 79 s (bands at 810 k-points) on 16 vCPUs (AMD EPYC), summing to 8.5 min.", "BoltzTraP2, band interpolation and Boltzmann transport, 5 runs (14 atoms, 9 bands): from 3 s (53 irreducible k-points) to 37 s (2,430 irreducible k-points) on 4 vCPUs (AMD EPYC), summing to 55 s.", "Together these used 2.3 vCPU-hours."]}}